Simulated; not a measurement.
{"material": "amorphous Si₆₃B₁₉P₁₀La₈ oxide", "nominal_atomic_percent": {"B": 6.52, "La": 2.74, "O": 65.69, "P": 3.43, "Si": 21.61}, "how_its_cells_were_made": "The learned potential PET-MAD-S 1.6 cooled 6 melts of about 98 atoms (starting temperature 4000 to 4400 K) at 110 to 120 K/ps, with its pressure corrected to DFT's, to 45% of their starting temperature, and then to 300 K in a few ps. VASP, in r²SCAN+rVV10 without spin, then relaxed each glass's atoms and volume at 0 K. Springs kept the hot anions from pairing. So fast a quench leaves more disorder than a real glass has, and the composition may really crystallise or unmix.", "cell": "Number 4 of 6. One cell's values scatter about the glass's.", "atoms_in_the_cell": {"B": 7, "La": 3, "O": 67, "P": 4, "Si": 21}, "structure": {"method": "A learned potential's quench, last relaxed in r²SCAN+rVV10 by our DFT code.", "cubic_cell_side_angstrom": 11.362, "positions_angstrom": {"B": [[1.37, 2.35, 1.2], [10.35, 1.67, 0.12], [6.2, 9.57, 6.66], [3.52, 6.64, 7.1], [7.47, 2.19, 8.3], [3.08, 4.76, 5.58], [7.13, 0.66, 6.34]], "La": [[9.49, 10.01, 6.07], [7.97, 3.41, 1.7], [0.51, 8.65, 1.44]], "O": [[6.24, 2.72, 8.66], [7.12, 6.35, 8.47], [3.93, 11.29, 2.23], [7.06, 10.51, 6.21], [9.34, 5.51, 7.25], [10.49, 10.76, 8.05], [11.33, 10.89, 2.04], [9.48, 2.85, 11.17], [1.98, 10.16, 6.37], [4.1, 4.96, 0.04], [7.47, 0.97, 7.69], [9.3, 9.67, 1.65], [6.92, 10.21, 0.64], [6.31, 0.88, 10.47], [8.64, 2.82, 8.64], [0.55, 5.39, 7.7], [2.54, 11.24, 4.07], [2.56, 9.17, 2.45], [9.27, 2.63, 3.46], [2.26, 4.59, 9.66], [9.09, 11.34, 3.35], [8.38, 8.1, 11.26], [11.27, 10.78, 4.83], [6.18, 3.68, 4.61], [8.04, 10.13, 9.62], [6.65, 8.27, 6.74], [0.08, 7.55, 3.24], [5.79, 6.33, 1.11], [2.15, 3.19, 0.46], [1.98, 1.86, 2.37], [8.15, 5.59, 2.13], [6.12, 6.27, 3.72], [5.53, 9.85, 9.76], [4.59, 6.97, 7.88], [8.37, 0.98, 5.54], [1.67, 2.96, 7.75], [9.34, 8.1, 4.86], [9.26, 7.72, 8.83], [1.21, 10.67, 9.74], [0.26, 8.22, 5.9], [3.2, 5.34, 6.82], [4.13, 2.62, 10.25], [4.59, 9.53, 4.03], [1.79, 8.41, 10.74], [0.11, 2.05, 0.91], [4.96, 9.91, 7.14], [6.59, 4.35, 11.07], [5.54, 3.94, 1.89], [4.26, 1.99, 3.88], [2.12, 3.84, 5.3], [4.4, 0.61, 8.69], [10.41, 9.57, 10.41], [7.22, 8.14, 2.3], [6.92, 1.54, 3.4], [10.91, 5.87, 5.18], [3.21, 9.54, 8.97], [6.08, 5.7, 6.19], [3.98, 5.1, 4.62], [11.13, 3.59, 9.39], [11.0, 3.49, 6.2], [1.39, 1.39, 5.72], [9.11, 5.18, 9.82], [9.38, 0.83, 1.04], [10.61, 0.92, 10.32], [2.77, 7.63, 6.54], [1.09, 8.56, 8.33], [5.95, 1.31, 5.82]], "P": [[9.85, 11.11, 2.02], [3.55, 10.04, 3.15], [1.82, 9.26, 9.52], [5.53, 4.84, 0.66]], "Si": [[6.11, 6.83, 7.32], [9.01, 8.86, 9.96], [5.26, 1.75, 9.5], [3.18, 1.14, 3.08], [10.92, 10.92, 9.55], [1.17, 2.89, 6.21], [1.55, 8.64, 6.73], [6.73, 10.67, 10.46], [6.9, 6.54, 2.34], [3.16, 3.8, 10.75], [5.59, 5.19, 4.75], [1.32, 11.21, 5.3], [10.75, 5.08, 6.56], [1.07, 4.17, 8.65], [8.71, 6.17, 8.6], [10.76, 7.42, 4.69], [7.87, 9.0, 1.16], [8.48, 1.4, 4.0], [9.55, 3.6, 9.72], [4.54, 10.38, 8.6], [5.79, 2.12, 4.45]]}}, "density": {"method": "The volume that VASP's r²SCAN+rVV10 gave after the learned potential's quench.", "known_error": "It was 4% from the measured density (root mean square) in 45 oxide glasses and dense films.", "g_per_cm3": 2.58}, "thermal_conductivity": {"method": "Calculated by the harmonic theory of Allen and Feldman, in r²SCAN+rVV10 without spin, by our plane-wave PAW DFT code. That relaxed the cell's atoms again at its volume, to 0.003 eV/Å, and found its force constants by perturbation theory, at 500 eV and Γ. They were interpolated to 4×4×4 wavevectors, with the long-ranged forces of the Born charges. A mode's diffusivity sums its couplings to the others by the heat flux, and we gave that sum's delta function a Gaussian's standard deviation of 1.5 meV, which is four spacings of the lower half of the modes. The modes have Bose–Einstein statistics, and the structure is frozen at every temperature. Anharmonicity, the long free paths of sound waves, any electrons' heat and a film's interfaces are left out.", "known_error": "It usually reads low, and it failed its check on films. For about 55 bulk oxide glasses at room temperature, it gave a median 0.8 of the measured value, and 0.65 to 1.1 for eight in ten. About a quarter of those were measured as diffusivities, which we multiplied by our own heat capacities. For 19 oxide and nitride films the median was 0.8 too, but that range was 0.5 to 1.6, and it predicted the changes between one laboratory's films no better than assuming none. In–Zn and In–Ga–Zn oxides read 0.45 to 0.75, and no oxide of Hf or Zr could be checked. Other temperatures are nearly unchecked, and the cold values can be much lower still, as Si₃N₄'s was at 100 K.", "at_300_k_w_per_m_k": 0.68, "along_x_y_and_z_at_300_k_w_per_m_k": [0.74, 0.735, 0.565], "by_temperature_w_per_m_k": {"100 K": 0.351, "150 K": 0.472, "200 K": 0.561, "250 K": 0.628, "300 K": 0.68, "400 K": 0.754, "500 K": 0.803, "600 K": 0.836}}, "dielectric_response": {"method": "Perturbation theory in r²SCAN+rVV10 by our DFT code, on a shifted 2×2×2 mesh, with the ions' part from the harmonic modes at Γ. One soft mode can dominate that part in a cell.", "known_error": "These weren't themselves checked against measurements. In 356 oxide cells both constants were a median 2% above those of a method in VASP, whose static constant erred by about 25% against measured oxides. That one was 1.6 to 1.8 times too high for five of nine films with much La or Zr, and only 0.4 to 0.6 of the four highest measured constants, those of Nb₂O₅, SrTa₂O₆, LaLuO₃ and a bismuth borate.", "electronic_dielectric_constant": 2.31, "static_dielectric_constant": 4.72, "mean_born_charges_e": {"B": 2.41, "La": 3.7, "O": -1.62, "P": 3.27, "Si": 3.22}}, "run_times": ["r²SCAN+rVV10 relaxation, perturbation theory with a field and Allen–Feldman sums in our DFT code (102 atoms): 421 s on 16 vCPUs (AMD EPYC)."]}